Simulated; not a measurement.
{"formula": "Ba5Ag2In", "space_group": "I4/mcm", "property": "magnetic ground state among collinear orders", "method": {"name": "r²SCAN", "program": "dft", "known_error": "On metals with no moment on V to Ni or in an f shell in our tests, it told rightly whether a magnet has a net moment or is an antiferromagnet in 4 of 7, gave moments to 7 of 18 that have no magnetic order, and made weak magnets' moments several times too large. Its competing phases and elements may have used any of our builds. Put on one zero, their energies agreed within 0.13 meV per atom in nine of ten, but about one magnetic run in fifty ended in another state."}, "notes": ["The moments are spins alone, and a site's is that within a sphere whose radius is about 0.4 of its atom's shortest bond.", "A label such as Ba2 counts that element's sites, in the structure's order.", "The polarisation is averaged over about 0.1 eV."], "caution": "Some of these results are doubtful; see the notes after them.", "values": {"magnetic_order": "ferromagnetic", "kind_of_order_is_decided_in_this_method": false, "net_moment_μB_per_formula_unit": 0.43, "magnetisation_T": 0.015, "site_moments_μB": {"Ba2": 0.03}, "spin_polarisation_at_fermi_level_percent": 14, "list_of_orders": [{"order": "parallel spins", "energy_meV_per_magnetic_atom": 0}, {"order": "no moments", "energy_meV_per_magnetic_atom": 9.9}]}, "structure": {"cell": {"a": 9.094, "c": 16.298}, "sites": [["Ba", "4c", 0, 0, 0], ["Ba", "16l", 0.1721, 0.6721, 0.1433], ["Ag", "8h", 0.387, 0.887, 0], ["In", "4a", 0, 0, 0.25]], "relaxed_in": "r²SCAN", "starting_structure": "a calculated one from the Alexandria database"}, "ground_state": {"method": "r²SCAN", "program": "dft", "energy_above_hull_meV_per_atom": 10}, "notes_on_the_results": {"notes": ["By their coarse meshes of k-points, the list's energies can be several meV off.", "The magnetic order is undecided, since no order with opposed spins was tried. The values are for parallel spins. DFT often gives a metal weak moments that the real one lacks, so this one's may not be real.", "This is the lowest state found from two collinear starts. The list's distances and energies, per magnetic atom, are from rougher runs with fewer k-points, on the structure relaxed from parallel spins. With the two compared states relaxed and with the full k-points, the best other state lies 7.5 meV per magnetic atom higher. Most of the moment lies outside the spheres of the atoms that count as magnetic, so these energies aren't couplings between those atoms' spins. The atoms that count as magnetic here are 4/5 of the Ba."]}}